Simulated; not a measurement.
{"series": "Ions by the loss of Cl from GaCl2X, in the gas", "what_changes": "the ligand X", "about": "These values are gathered from the members' own records, and the series may have further members that aren't given here. A pair of members is compared in the methods that have both. The methods disagree on it if two put it in opposite orders, each by more than any stated margin, and it's otherwise too close to tell if one is within that margin. Signs are counted likewise. A percentage is null where the mean size is within the margin. Agreement between methods doesn't show that they're right.", "quantities": [{"quantity": "the threshold at 0 K of dissociative attachment, with the electron on what is lost, in eV", "methods_and_checks": ["A threshold is the least energy that an electron has to bring for the parts at rest, with no barrier or resonance calculated, and a negative one means that the step gives out energy. Single points in PySCF, in a triple-zeta basis with diffuse functions (quadruple zeta for CCSD(T)), on ωB97X-D3(BJ) structures, with a shared spin–orbit shift and, unless the value is vertical, zero-point energy. A member may never have been made. Each ion has the lowest form that any start reached. Other isomers weren't searched for, and may lie lower. Thresholds of attachment aren't checked against measurements."], "members": [{"member": "e⁻ + GaCpCl2 → GaCpCl + Cl⁻ (X = Cp)", "ωB97M-V": 0.5, "PBE0-D3(BJ)": 0.57, "r²SCAN-D4": 0.56, "B2GP-PLYP-D3(BJ)": 0.64, "CCSD(T)": 0.63}, {"member": "e⁻ + GaHCl2 → GaHCl + Cl⁻ (X = H)", "ωB97M-V": 0.74, "PBE0-D3(BJ)": 0.75, "r²SCAN-D4": 0.72, "B2GP-PLYP-D3(BJ)": 0.8, "CCSD(T)": 0.83}, {"member": "e⁻ + GaMeCl2 → GaMeCl + Cl⁻ (X = Me)", "ωB97M-V": 0.79, "PBE0-D3(BJ)": 0.8, "r²SCAN-D4": 0.77, "B2GP-PLYP-D3(BJ)": 0.85, "CCSD(T)": 0.89}, {"member": "e⁻ + GaEtCl2 → GaEtCl + Cl⁻ (X = Et)", "ωB97M-V": 0.77, "PBE0-D3(BJ)": 0.78, "r²SCAN-D4": 0.75, "B2GP-PLYP-D3(BJ)": 0.83, "CCSD(T)": 0.87}, {"member": "e⁻ + Ga(CH2tBu)Cl2 → Ga(CH2tBu)Cl + Cl⁻ (X = CH2tBu, neopentyl)", "ωB97M-V": 0.78, "PBE0-D3(BJ)": 0.78, "r²SCAN-D4": 0.74, "B2GP-PLYP-D3(BJ)": 0.83}, {"member": "e⁻ + Ga(CH2SiMe3)Cl2 → Ga(CH2SiMe3)Cl + Cl⁻ (X = CH2SiMe3, trimethylsilylmethyl)", "ωB97M-V": 0.79, "PBE0-D3(BJ)": 0.79, "r²SCAN-D4": 0.76, "B2GP-PLYP-D3(BJ)": 0.84}, {"member": "e⁻ + Ga(CH2Ph)Cl2 → Ga(CH2Ph)Cl + Cl⁻ (X = CH2Ph, benzyl)", "ωB97M-V": 0.7, "PBE0-D3(BJ)": 0.69, "r²SCAN-D4": 0.65, "B2GP-PLYP-D3(BJ)": 0.76}, {"member": "e⁻ + GaPhCl2 → GaPhCl + Cl⁻ (X = Ph)", "ωB97M-V": 0.83, "PBE0-D3(BJ)": 0.84, "r²SCAN-D4": 0.8, "B2GP-PLYP-D3(BJ)": 0.89, "CCSD(T)": 0.92}, {"member": "e⁻ + Ga(SiMe3)Cl2 → Ga(SiMe3)Cl + Cl⁻ (X = SiMe3, trimethylsilyl)", "ωB97M-V": 0.74, "PBE0-D3(BJ)": 0.75, "r²SCAN-D4": 0.73, "B2GP-PLYP-D3(BJ)": 0.8, "CCSD(T)": 0.83}, {"member": "e⁻ + Ga(SiCl3)Cl2 → Ga(SiCl3)Cl + Cl⁻ (X = SiCl3, trichlorosilyl)", "ωB97M-V": 0.6, "PBE0-D3(BJ)": 0.61, "r²SCAN-D4": 0.58, "B2GP-PLYP-D3(BJ)": 0.67, "CCSD(T)": 0.71}, {"member": "e⁻ + Ga(GeH3)Cl2 → Ga(GeH3)Cl + Cl⁻ (X = GeH3, germyl)", "ωB97M-V": 0.64, "PBE0-D3(BJ)": 0.67, "r²SCAN-D4": 0.64, "B2GP-PLYP-D3(BJ)": 0.72, "CCSD(T)": 0.75}, {"member": "e⁻ + GaFCl2 → GaFCl + Cl⁻ (X = F)", "ωB97M-V": 0.52, "PBE0-D3(BJ)": 0.53, "r²SCAN-D4": 0.5, "B2GP-PLYP-D3(BJ)": 0.58, "CCSD(T)": 0.65}, {"member": "e⁻ + GaCl2Br → GaClBr + Cl⁻ (X = Br)", "ωB97M-V": 0.48, "PBE0-D3(BJ)": 0.49, "r²SCAN-D4": 0.46, "B2GP-PLYP-D3(BJ)": 0.54, "CCSD(T)": 0.6}, {"member": "e⁻ + GaCl2I → GaClI + Cl⁻ (X = I)", "ωB97M-V": 0.44, "PBE0-D3(BJ)": 0.45, "r²SCAN-D4": 0.41, "B2GP-PLYP-D3(BJ)": 0.5, "CCSD(T)": 0.55}, {"member": "e⁻ + GaCl2(NH2) → GaCl(NH2) + Cl⁻ (X = NH2, amido)", "ωB97M-V": 0.76, "PBE0-D3(BJ)": 0.77, "r²SCAN-D4": 0.72, "B2GP-PLYP-D3(BJ)": 0.81, "CCSD(T)": 0.85}, {"member": "e⁻ + GaCl2(NHtBu) → GaCl(NHtBu) + Cl⁻ (X = NHtBu, tert-butylamido)", "ωB97M-V": 0.76, "PBE0-D3(BJ)": 0.75, "r²SCAN-D4": 0.69, "B2GP-PLYP-D3(BJ)": 0.8}, {"member": "e⁻ + GaCl2(NMe2) → GaCl(NMe2) + Cl⁻ (X = NMe2, dimethylamido)", "ωB97M-V": 0.78, "PBE0-D3(BJ)": 0.78, "r²SCAN-D4": 0.73, "B2GP-PLYP-D3(BJ)": 0.83, "CCSD(T)": 0.87}, {"member": "e⁻ + GaCl2(NEtMe) → GaCl(NEtMe) + Cl⁻ (X = NEtMe, ethylmethylamido)", "ωB97M-V": 0.76, "PBE0-D3(BJ)": 0.76, "r²SCAN-D4": 0.7, "B2GP-PLYP-D3(BJ)": 0.82, "CCSD(T)": 0.86}, {"member": "e⁻ + GaCl2(NEt2) → GaCl(NEt2) + Cl⁻ (X = NEt2, diethylamido)", "ωB97M-V": 0.77, "PBE0-D3(BJ)": 0.76, "r²SCAN-D4": 0.7, "B2GP-PLYP-D3(BJ)": 0.82}, {"member": "e⁻ + GaCl2(NiPr2) → GaCl(NiPr2) + Cl⁻ (X = NiPr2, diisopropylamido)", "ωB97M-V": 0.78, "PBE0-D3(BJ)": 0.77, "r²SCAN-D4": 0.71, "B2GP-PLYP-D3(BJ)": 0.82}, {"member": "e⁻ + GaCl2(NC4H8) → GaCl(NC4H8) + Cl⁻ (X = NC4H8, pyrrolidino)", "ωB97M-V": 0.78, "PBE0-D3(BJ)": 0.78, "r²SCAN-D4": 0.73, "B2GP-PLYP-D3(BJ)": 0.83, "CCSD(T)": 0.87}, {"member": "e⁻ + GaCl2(NSi2H6) → GaCl(NSi2H6) + Cl⁻ (X = NSi2H6, disilylamido)", "ωB97M-V": 0.68, "PBE0-D3(BJ)": 0.69, "r²SCAN-D4": 0.64, "B2GP-PLYP-D3(BJ)": 0.74, "CCSD(T)": 0.78}, {"member": "e⁻ + GaCl2(hmds) → GaCl(hmds) + Cl⁻ (X = hmds, bis(trimethylsilyl)amido)", "ωB97M-V": 0.73, "PBE0-D3(BJ)": 0.75, "r²SCAN-D4": 0.69, "B2GP-PLYP-D3(BJ)": 0.8}, {"member": "e⁻ + GaCl2(OH) → GaCl(OH) + Cl⁻ (X = OH, hydroxo)", "ωB97M-V": 0.6, "PBE0-D3(BJ)": 0.61, "r²SCAN-D4": 0.56, "B2GP-PLYP-D3(BJ)": 0.66, "CCSD(T)": 0.71}, {"member": "e⁻ + GaCl2(OMe) → GaCl(OMe) + Cl⁻ (X = OMe, methoxo)", "ωB97M-V": 0.61, "PBE0-D3(BJ)": 0.61, "r²SCAN-D4": 0.56, "B2GP-PLYP-D3(BJ)": 0.68, "CCSD(T)": 0.73}, {"member": "e⁻ + GaCl2(OiPr) → GaCl(OiPr) + Cl⁻ (X = OiPr, isopropoxo)", "ωB97M-V": 0.62, "PBE0-D3(BJ)": 0.61, "r²SCAN-D4": 0.57, "B2GP-PLYP-D3(BJ)": 0.69, "CCSD(T)": 0.75}, {"member": "e⁻ + GaCl2(OtBu) → GaCl(OtBu) + Cl⁻ (X = OtBu, tert-butoxo)", "ωB97M-V": 0.61, "PBE0-D3(BJ)": 0.6, "r²SCAN-D4": 0.55, "B2GP-PLYP-D3(BJ)": 0.67}, {"member": "e⁻ + GaCl2(OCH2CF3) → GaCl(OCH2CF3) + Cl⁻ (X = OCH2CF3, 2,2,2-trifluoroethoxo)", "ωB97M-V": 0.63, "PBE0-D3(BJ)": 0.61, "r²SCAN-D4": 0.6, "B2GP-PLYP-D3(BJ)": 0.68}, {"member": "e⁻ + GaCl2(OPh) → GaCl(OPh) + Cl⁻ (X = OPh, phenoxo)", "ωB97M-V": 0.57, "PBE0-D3(BJ)": 0.56, "r²SCAN-D4": 0.51, "B2GP-PLYP-D3(BJ)": 0.63}, {"member": "e⁻ + GaCl2(OSiH3) → GaCl(OSiH3) + Cl⁻ (X = OSiH3, siloxo)", "ωB97M-V": 0.58, "PBE0-D3(BJ)": 0.59, "r²SCAN-D4": 0.55, "B2GP-PLYP-D3(BJ)": 0.64, "CCSD(T)": 0.7}, {"member": "e⁻ + GaCl2(OSiMe3) → GaCl(OSiMe3) + Cl⁻ (X = OSiMe3, trimethylsiloxo)", "ωB97M-V": 0.64, "PBE0-D3(BJ)": 0.65, "r²SCAN-D4": 0.62, "B2GP-PLYP-D3(BJ)": 0.7}, {"member": "e⁻ + GaCl2(SMe) → GaCl(SMe) + Cl⁻ (X = SMe, methanethiolato)", "ωB97M-V": 0.64, "PBE0-D3(BJ)": 0.64, "r²SCAN-D4": 0.61, "B2GP-PLYP-D3(BJ)": 0.69, "CCSD(T)": 0.73}, {"member": "e⁻ + GaCl2(StBu) → GaCl(StBu) + Cl⁻ (X = StBu, tert-butanethiolato)", "ωB97M-V": 0.63, "PBE0-D3(BJ)": 0.63, "r²SCAN-D4": 0.59, "B2GP-PLYP-D3(BJ)": 0.68}, {"member": "e⁻ + GaCl2(hfac) → GaCl(hfac) + Cl⁻ (X = hfac, hexafluoroacetylacetonato)", "ωB97M-V": 0.8, "PBE0-D3(BJ)": 0.81, "r²SCAN-D4": 0.76, "B2GP-PLYP-D3(BJ)": 0.88}, {"member": "e⁻ + GaCl2(Me-amd) → GaCl(Me-amd) + Cl⁻ (X = Me-amd, N,N'-dimethylacetamidinato)", "ωB97M-V": 0.94, "PBE0-D3(BJ)": 0.94, "r²SCAN-D4": 0.87, "B2GP-PLYP-D3(BJ)": 1.01}, {"member": "e⁻ + GaCl2(iPr-amd) → GaCl(iPr-amd) + Cl⁻ (X = iPr-amd, N,N'-diisopropylacetamidinato)", "ωB97M-V": 0.98, "PBE0-D3(BJ)": 0.99, "r²SCAN-D4": 0.92, "B2GP-PLYP-D3(BJ)": 1.06}, {"member": "e⁻ + GaCl2(dmae) → GaCl(dmae) + Cl⁻ (X = dmae, 2-dimethylaminoethoxo)", "ωB97M-V": 0.98, "PBE0-D3(BJ)": 0.97, "r²SCAN-D4": 0.91, "B2GP-PLYP-D3(BJ)": 1.06}, {"member": "e⁻ + GaCl2(dmp) → GaCl(dmp) + Cl⁻ (X = dmp, 3-dimethylaminopropyl)", "ωB97M-V": 1.11, "PBE0-D3(BJ)": 1.1, "r²SCAN-D4": 1.03, "B2GP-PLYP-D3(BJ)": 1.19}], "agreement": {"margin": 0.05, "all methods": {"on_each_member's_sign": {"agree": 38, "disagree": 0}, "on_each_pair's_order": {"agree": 483, "disagree": 0, "too_close_to_tell": 220}}, "PBE0-D3(BJ) against ωB97M-V": {"on_each_member's_sign": {"agree": 38, "disagree": 0}, "on_each_pair's_order": {"agree": 505, "disagree": 0, "too_close_to_tell": 198}, "mean_difference": 0.00447, "mean_absolute_difference_as_percent_of_the_mean_size": 1.4, "mean_absolute_difference_in_changes_between_members_as_percent_of_their_mean_size": 9.0}, "r²SCAN-D4 against ωB97M-V": {"on_each_member's_sign": {"agree": 38, "disagree": 0}, "on_each_pair's_order": {"agree": 494, "disagree": 0, "too_close_to_tell": 209}, "mean_difference": -0.0387, "mean_absolute_difference_as_percent_of_the_mean_size": 5.9, "mean_absolute_difference_in_changes_between_members_as_percent_of_their_mean_size": 16.9}, "B2GP-PLYP-D3(BJ) against ωB97M-V": {"on_each_member's_sign": {"agree": 38, "disagree": 0}, "on_each_pair's_order": {"agree": 501, "disagree": 0, "too_close_to_tell": 202}, "mean_difference": 0.0626, "mean_absolute_difference_as_percent_of_the_mean_size": 8.8, "mean_absolute_difference_in_changes_between_members_as_percent_of_their_mean_size": 9.7}, "CCSD(T) against ωB97M-V": {"on_each_member's_sign": {"agree": 21, "disagree": 0}, "on_each_pair's_order": {"agree": 146, "disagree": 0, "too_close_to_tell": 64}, "mean_difference": 0.106, "mean_absolute_difference_as_percent_of_the_mean_size": 16.0, "mean_absolute_difference_in_changes_between_members_as_percent_of_their_mean_size": 12.6}}}, {"quantity": "the threshold at 0 K of dissociative ionisation, in eV", "methods_and_checks": ["A threshold is the least energy that an electron has to bring for the parts at rest, with no barrier or resonance calculated, and a negative one means that the step gives out energy. Single points in PySCF, in a triple-zeta basis with diffuse functions (quadruple zeta for CCSD(T)), on ωB97X-D3(BJ) structures, with a shared spin–orbit shift and, unless the value is vertical, zero-point energy. A member may never have been made. Each ion has the lowest form that any start reached. Other isomers weren't searched for, and may lie lower. The check that follows covers only the members that are marked as within it. On 16 measured thresholds of dissociative ionisation (of halomethanes, three hydrides and three carbonyls), ωB97M-V is off by a mean of 0.25 eV (2.1%), which passes the limit of 3% that was set beforehand, as do its trends."], "members": [{"member": "e⁻ + GaCpCl2 → GaCpCl⁺ + Cl + 2 e⁻ (X = Cp)", "ωB97M-V": 10.58, "PBE0-D3(BJ)": 10.61, "r²SCAN-D4": 10.77, "B2GP-PLYP-D3(BJ)": 10.63, "CCSD(T)": 10.63}, {"member": "e⁻ + GaHCl2 → GaHCl⁺ + Cl + 2 e⁻ (X = H)", "ωB97M-V": 11.83, "PBE0-D3(BJ)": 11.85, "r²SCAN-D4": 11.96, "B2GP-PLYP-D3(BJ)": 11.81, "CCSD(T)": 11.88}, {"member": "e⁻ + GaMeCl2 → GaMeCl⁺ + Cl + 2 e⁻ (X = Me)", "ωB97M-V": 11.33, "PBE0-D3(BJ)": 11.32, "r²SCAN-D4": 11.43, "B2GP-PLYP-D3(BJ)": 11.3, "CCSD(T)": 11.4}, {"member": "e⁻ + GaEtCl2 → GaEtCl⁺ + Cl + 2 e⁻ (X = Et)", "ωB97M-V": 11.21, "PBE0-D3(BJ)": 11.17, "r²SCAN-D4": 11.27, "B2GP-PLYP-D3(BJ)": 11.16, "CCSD(T)": 11.28}, {"member": "e⁻ + Ga(CH2tBu)Cl2 → Ga(CH2tBu)Cl⁺ + Cl + 2 e⁻ (X = CH2tBu, neopentyl)", "ωB97M-V": 10.92, "PBE0-D3(BJ)": 10.86, "r²SCAN-D4": 10.94, "B2GP-PLYP-D3(BJ)": 10.87}, {"member": "e⁻ + Ga(CH2SiMe3)Cl2 → Ga(CH2SiMe3)Cl⁺ + Cl + 2 e⁻ (X = CH2SiMe3, trimethylsilylmethyl)", "ωB97M-V": 10.94, "PBE0-D3(BJ)": 10.89, "r²SCAN-D4": 10.98, "B2GP-PLYP-D3(BJ)": 10.9}, {"member": "e⁻ + Ga(CH2Ph)Cl2 → Ga(CH2Ph)Cl⁺ + Cl + 2 e⁻ (X = CH2Ph, benzyl)", "ωB97M-V": 11.06, "PBE0-D3(BJ)": 10.98, "r²SCAN-D4": 11.07, "B2GP-PLYP-D3(BJ)": 10.99}, {"member": "e⁻ + GaPhCl2 → GaPhCl⁺ + Cl + 2 e⁻ (X = Ph)", "ωB97M-V": 11.2, "PBE0-D3(BJ)": 11.14, "r²SCAN-D4": 11.23, "B2GP-PLYP-D3(BJ)": 11.14, "CCSD(T)": 11.27}, {"member": "e⁻ + Ga(SiMe3)Cl2 → Ga(SiMe3)Cl⁺ (rearranged) + Cl + 2 e⁻ (X = SiMe3, trimethylsilyl)", "note": "Ga(SiMe3)Cl⁺ has 1 stretched or broken Ga–Si bond (3.60 Å) and 1 new Si–Cl contact at a bonding distance (2.19 Å). So this value isn't comparable with an intact ion's.", "ωB97M-V": 9.59, "PBE0-D3(BJ)": 9.75, "r²SCAN-D4": 9.96, "B2GP-PLYP-D3(BJ)": 9.69, "CCSD(T)": 9.75}, {"member": "e⁻ + Ga(GeH3)Cl2 → Ga(GeH3)Cl⁺ (rearranged) + Cl + 2 e⁻ (X = GeH3, germyl)", "note": "Ga(GeH3)Cl⁺ has 1 stretched or broken Ga–Ge bond (3.63 Å) and 1 new Ge–Cl contact at a bonding distance (2.24 Å). So this value isn't comparable with an intact ion's.", "ωB97M-V": 10.45, "PBE0-D3(BJ)": 10.6, "r²SCAN-D4": 10.84, "B2GP-PLYP-D3(BJ)": 10.53, "CCSD(T)": 10.58}, {"member": "e⁻ + GaFCl2 → GaFCl⁺ + Cl + 2 e⁻ (X = F)", "ωB97M-V": 12.73, "PBE0-D3(BJ)": 12.73, "r²SCAN-D4": 12.84, "B2GP-PLYP-D3(BJ)": 12.7, "CCSD(T)": 12.78}, {"member": "e⁻ + GaCl2Br → GaClBr⁺ + Cl + 2 e⁻ (X = Br)", "ωB97M-V": 12.04, "PBE0-D3(BJ)": 12.02, "r²SCAN-D4": 12.13, "B2GP-PLYP-D3(BJ)": 11.99, "CCSD(T)": 12.07}, {"member": "e⁻ + GaCl2I → GaClI⁺ + Cl + 2 e⁻ (X = I)", "ωB97M-V": 11.76, "PBE0-D3(BJ)": 11.74, "r²SCAN-D4": 11.84, "B2GP-PLYP-D3(BJ)": 11.68, "CCSD(T)": 11.75}, {"member": "e⁻ + GaCl2(NH2) → GaCl(NH2)⁺ + Cl + 2 e⁻ (X = NH2, amido)", "ωB97M-V": 11.76, "PBE0-D3(BJ)": 11.75, "r²SCAN-D4": 11.87, "B2GP-PLYP-D3(BJ)": 11.74, "CCSD(T)": 11.83}, {"member": "e⁻ + GaCl2(NHtBu) → GaCl(NHtBu)⁺ + Cl + 2 e⁻ (X = NHtBu, tert-butylamido)", "ωB97M-V": 11.23, "PBE0-D3(BJ)": 11.18, "r²SCAN-D4": 11.25, "B2GP-PLYP-D3(BJ)": 11.2}, {"member": "e⁻ + GaCl2(NMe2) → GaCl(NMe2)⁺ + Cl + 2 e⁻ (X = NMe2, dimethylamido)", "note": "In ωB97M-V the form found of GaCl(NMe2)⁺ lies 0.72 eV above GaCl and NMe2⁺ (rearranged), so it's at best metastable, and a loose complex of those would be lower.", "ωB97M-V": 11.58, "PBE0-D3(BJ)": 11.54, "r²SCAN-D4": 11.63, "B2GP-PLYP-D3(BJ)": 11.51, "CCSD(T)": 11.61}, {"member": "e⁻ + GaCl2(NEtMe) → GaCl(NEtMe)⁺ + Cl + 2 e⁻ (X = NEtMe, ethylmethylamido)", "note": "In ωB97M-V the form found of GaCl(NEtMe)⁺ lies 1.00 eV above GaCl and NEtMe⁺ (rearranged), so it's at best metastable, and a loose complex of those would be lower.", "ωB97M-V": 11.26, "PBE0-D3(BJ)": 11.21, "r²SCAN-D4": 11.27, "B2GP-PLYP-D3(BJ)": 11.24, "CCSD(T)": 11.32}, {"member": "e⁻ + GaCl2(NEt2) → GaCl(NEt2)⁺ + Cl + 2 e⁻ (X = NEt2, diethylamido)", "note": "In ωB97M-V the form found of GaCl(NEt2)⁺ lies 0.87 eV above GaCl and NEt2⁺ (rearranged), so it's at best metastable, and a loose complex of those would be lower.", "ωB97M-V": 11.04, "PBE0-D3(BJ)": 10.98, "r²SCAN-D4": 11.02, "B2GP-PLYP-D3(BJ)": 11.02}, {"member": "e⁻ + GaCl2(NiPr2) → GaCl(NiPr2)⁺ + Cl + 2 e⁻ (X = NiPr2, diisopropylamido)", "ωB97M-V": 10.84, "PBE0-D3(BJ)": 10.76, "r²SCAN-D4": 10.8, "B2GP-PLYP-D3(BJ)": 10.81}, {"member": "e⁻ + GaCl2(NC4H8) → GaCl(NC4H8)⁺ + Cl + 2 e⁻ (X = NC4H8, pyrrolidino)", "ωB97M-V": 11.39, "PBE0-D3(BJ)": 11.33, "r²SCAN-D4": 11.41, "B2GP-PLYP-D3(BJ)": 11.31, "CCSD(T)": 11.43}, {"member": "e⁻ + GaCl2(NSi2H6) → GaCl(NSi2H6)⁺ + Cl + 2 e⁻ (X = NSi2H6, disilylamido)", "ωB97M-V": 11.57, "PBE0-D3(BJ)": 11.53, "r²SCAN-D4": 11.63, "B2GP-PLYP-D3(BJ)": 11.5, "CCSD(T)": 11.59}, {"member": "e⁻ + GaCl2(hmds) → GaCl(hmds)⁺ + Cl + 2 e⁻ (X = hmds, bis(trimethylsilyl)amido)", "ωB97M-V": 10.78, "PBE0-D3(BJ)": 10.71, "r²SCAN-D4": 10.77, "B2GP-PLYP-D3(BJ)": 10.76}, {"member": "e⁻ + GaCl2(OH) → GaCl(OH)⁺ + Cl + 2 e⁻ (X = OH, hydroxo)", "ωB97M-V": 12.14, "PBE0-D3(BJ)": 12.13, "r²SCAN-D4": 12.24, "B2GP-PLYP-D3(BJ)": 12.11, "CCSD(T)": 12.19}, {"member": "e⁻ + GaCl2(OMe) → GaCl(OMe)⁺ + Cl + 2 e⁻ (X = OMe, methoxo)", "ωB97M-V": 11.97, "PBE0-D3(BJ)": 11.95, "r²SCAN-D4": 12.04, "B2GP-PLYP-D3(BJ)": 11.9, "CCSD(T)": 12.0}, {"member": "e⁻ + GaCl2(OiPr) → GaCl(OiPr)⁺ + Cl + 2 e⁻ (X = OiPr, isopropoxo)", "note": "In ωB97M-V the form found of GaCl(OiPr)⁺ lies 0.43 eV above GaCl and OiPr⁺ (rearranged), so it's at best metastable, and a loose complex of those would be lower.", "ωB97M-V": 11.64, "PBE0-D3(BJ)": 11.59, "r²SCAN-D4": 11.66, "B2GP-PLYP-D3(BJ)": 11.6, "CCSD(T)": 11.7}, {"member": "e⁻ + GaCl2(OCH2CF3) → GaCl(OCH2CF3)⁺ (rearranged) + Cl + 2 e⁻ (X = OCH2CF3, 2,2,2-trifluoroethoxo)", "note": "GaCl(OCH2CF3)⁺ has 1 new Ga–F contact at a bonding distance (2.02 Å). So this value isn't comparable with an intact ion's.", "ωB97M-V": 11.77, "PBE0-D3(BJ)": 11.76, "r²SCAN-D4": 11.78, "B2GP-PLYP-D3(BJ)": 11.75}, {"member": "e⁻ + GaCl2(OPh) → GaCl(OPh)⁺ (rearranged) + Cl + 2 e⁻ (X = OPh, phenoxo)", "note": "GaCl(OPh)⁺ has 1 new Ga–C contact at a bonding distance (2.00 Å). So this value isn't comparable with an intact ion's.", "ωB97M-V": 11.53, "PBE0-D3(BJ)": 11.45, "r²SCAN-D4": 11.52, "B2GP-PLYP-D3(BJ)": 11.57}, {"member": "e⁻ + GaCl2(OSiH3) → GaCl(OSiH3)⁺ + Cl + 2 e⁻ (X = OSiH3, siloxo)", "ωB97M-V": 12.0, "PBE0-D3(BJ)": 11.98, "r²SCAN-D4": 12.1, "B2GP-PLYP-D3(BJ)": 11.93, "CCSD(T)": 12.03}, {"member": "e⁻ + GaCl2(OSiMe3) → GaCl(OSiMe3)⁺ (rearranged) + Cl + 2 e⁻ (X = OSiMe3, trimethylsiloxo)", "note": "GaCl(OSiMe3)⁺ has 1 stretched or broken Si–C bond (4.68 Å), 1 new Ga–C contact at a bonding distance (1.91 Å) and 1 new Cl–Si contact at a bonding distance (2.26 Å). So this value isn't comparable with an intact ion's.", "ωB97M-V": 10.21, "PBE0-D3(BJ)": 10.18, "r²SCAN-D4": 10.25, "B2GP-PLYP-D3(BJ)": 10.21}, {"member": "e⁻ + GaCl2(SMe) → GaCl(SMe)⁺ + Cl + 2 e⁻ (X = SMe, methanethiolato)", "ωB97M-V": 11.59, "PBE0-D3(BJ)": 11.56, "r²SCAN-D4": 11.66, "B2GP-PLYP-D3(BJ)": 11.54, "CCSD(T)": 11.64}, {"member": "e⁻ + GaCl2(StBu) → GaCl(StBu)⁺ + Cl + 2 e⁻ (X = StBu, tert-butanethiolato)", "ωB97M-V": 11.21, "PBE0-D3(BJ)": 11.16, "r²SCAN-D4": 11.23, "B2GP-PLYP-D3(BJ)": 11.17}, {"member": "e⁻ + GaCl2(hfac) → GaCl(hfac)⁺ + Cl + 2 e⁻ (X = hfac, hexafluoroacetylacetonato)", "ωB97M-V": 11.66, "PBE0-D3(BJ)": 11.62, "r²SCAN-D4": 11.72, "B2GP-PLYP-D3(BJ)": 11.64}, {"member": "e⁻ + GaCl2(Me-amd) → GaCl(Me-amd)⁺ + Cl + 2 e⁻ (X = Me-amd, N,N'-dimethylacetamidinato)", "ωB97M-V": 10.54, "PBE0-D3(BJ)": 10.51, "r²SCAN-D4": 10.6, "B2GP-PLYP-D3(BJ)": 10.51}, {"member": "e⁻ + GaCl2(iPr-amd) → GaCl(iPr-amd)⁺ + Cl + 2 e⁻ (X = iPr-amd, N,N'-diisopropylacetamidinato)", "ωB97M-V": 10.42, "PBE0-D3(BJ)": 10.37, "r²SCAN-D4": 10.46, "B2GP-PLYP-D3(BJ)": 10.38}, {"member": "e⁻ + GaCl2(dmae) → GaCl(dmae)⁺ + Cl + 2 e⁻ (X = dmae, 2-dimethylaminoethoxo)", "ωB97M-V": 10.65, "PBE0-D3(BJ)": 10.58, "r²SCAN-D4": 10.66, "B2GP-PLYP-D3(BJ)": 10.58}, {"member": "e⁻ + GaCl2(dmp) → GaCl(dmp)⁺ + Cl + 2 e⁻ (X = dmp, 3-dimethylaminopropyl)", "ωB97M-V": 10.22, "PBE0-D3(BJ)": 10.16, "r²SCAN-D4": 10.24, "B2GP-PLYP-D3(BJ)": 10.17}], "agreement": {"margin": 0.05, "all methods": {"on_each_member's_sign": {"agree": 36, "disagree": 0}, "on_each_pair's_order": {"agree": 585, "disagree": 8, "too_close_to_tell": 37}}, "PBE0-D3(BJ) against ωB97M-V": {"on_each_member's_sign": {"agree": 36, "disagree": 0}, "on_each_pair's_order": {"agree": 597, "disagree": 1, "too_close_to_tell": 32}, "mean_difference": -0.0275, "mean_absolute_difference_as_percent_of_the_mean_size": 0.4, "mean_absolute_difference_in_changes_between_members_as_percent_of_their_mean_size": 6.6}, "r²SCAN-D4 against ωB97M-V": {"on_each_member's_sign": {"agree": 36, "disagree": 0}, "on_each_pair's_order": {"agree": 590, "disagree": 5, "too_close_to_tell": 35}, "mean_difference": 0.0675, "mean_absolute_difference_as_percent_of_the_mean_size": 0.6, "mean_absolute_difference_in_changes_between_members_as_percent_of_their_mean_size": 11.4}, "B2GP-PLYP-D3(BJ) against ωB97M-V": {"on_each_member's_sign": {"agree": 36, "disagree": 0}, "on_each_pair's_order": {"agree": 596, "disagree": 0, "too_close_to_tell": 34}, "mean_difference": -0.0306, "mean_absolute_difference_as_percent_of_the_mean_size": 0.4, "mean_absolute_difference_in_changes_between_members_as_percent_of_their_mean_size": 5.7}, "CCSD(T) against ωB97M-V": {"on_each_member's_sign": {"agree": 20, "disagree": 0}, "on_each_pair's_order": {"agree": 176, "disagree": 0, "too_close_to_tell": 14}, "mean_difference": 0.0555, "mean_absolute_difference_as_percent_of_the_mean_size": 0.5, "mean_absolute_difference_in_changes_between_members_as_percent_of_their_mean_size": 5.2}}}, {"quantity": "the threshold at 0 K of dissociative attachment, with the electron on what remains, in eV", "methods_and_checks": ["A threshold is the least energy that an electron has to bring for the parts at rest, with no barrier or resonance calculated, and a negative one means that the step gives out energy. Single points in PySCF, in a triple-zeta basis with diffuse functions (quadruple zeta for CCSD(T)), on ωB97X-D3(BJ) structures, with a shared spin–orbit shift and, unless the value is vertical, zero-point energy. A member may never have been made. Each ion has the lowest form that any start reached. Other isomers weren't searched for, and may lie lower. Thresholds of attachment aren't checked against measurements."], "members": [{"member": "e⁻ + GaCpCl2 → GaCpCl⁻ (rearranged) + Cl (X = Cp)", "note": "GaCpCl⁻ has 3 stretched or broken Ga–C bonds (2.85, 2.86, 3.05 Å). So this value isn't comparable with an intact ion's.", "ωB97M-V": 1.19, "PBE0-D3(BJ)": 1.32, "r²SCAN-D4": 1.41, "B2GP-PLYP-D3(BJ)": 1.27, "CCSD(T)": 1.27}, {"member": "e⁻ + GaHCl2 → GaHCl⁻ + Cl (X = H)", "ωB97M-V": 2.33, "PBE0-D3(BJ)": 2.39, "r²SCAN-D4": 2.45, "B2GP-PLYP-D3(BJ)": 2.42, "CCSD(T)": 2.37}, {"member": "e⁻ + GaMeCl2 → GaMeCl⁻ + Cl (X = Me)", "ωB97M-V": 2.47, "PBE0-D3(BJ)": 2.55, "r²SCAN-D4": 2.59, "B2GP-PLYP-D3(BJ)": 2.53, "CCSD(T)": 2.48}, {"member": "e⁻ + GaEtCl2 → GaEtCl⁻ + Cl (X = Et)", "ωB97M-V": 2.47, "PBE0-D3(BJ)": 2.55, "r²SCAN-D4": 2.59, "B2GP-PLYP-D3(BJ)": 2.53, "CCSD(T)": 2.48}, {"member": "e⁻ + Ga(CH2tBu)Cl2 → Ga(CH2tBu)Cl⁻ + Cl (X = CH2tBu, neopentyl)", "ωB97M-V": 2.44, "PBE0-D3(BJ)": 2.52, "r²SCAN-D4": 2.54, "B2GP-PLYP-D3(BJ)": 2.5}, {"member": "e⁻ + Ga(CH2SiMe3)Cl2 → Ga(CH2SiMe3)Cl⁻ + Cl (X = CH2SiMe3, trimethylsilylmethyl)", "ωB97M-V": 2.29, "PBE0-D3(BJ)": 2.38, "r²SCAN-D4": 2.41, "B2GP-PLYP-D3(BJ)": 2.35}, {"member": "e⁻ + Ga(CH2Ph)Cl2 → Ga(CH2Ph)Cl⁻ + Cl (X = CH2Ph, benzyl)", "ωB97M-V": 2.03, "PBE0-D3(BJ)": 2.07, "r²SCAN-D4": 2.08, "B2GP-PLYP-D3(BJ)": 2.07}, {"member": "e⁻ + GaPhCl2 → GaPhCl⁻ + Cl (X = Ph)", "ωB97M-V": 2.2, "PBE0-D3(BJ)": 2.29, "r²SCAN-D4": 2.33, "B2GP-PLYP-D3(BJ)": 2.26, "CCSD(T)": 2.21}, {"member": "e⁻ + Ga(SiMe3)Cl2 → Ga(SiMe3)Cl⁻ + Cl (X = SiMe3, trimethylsilyl)", "ωB97M-V": 2.57, "PBE0-D3(BJ)": 2.64, "r²SCAN-D4": 2.72, "B2GP-PLYP-D3(BJ)": 2.63, "CCSD(T)": 2.53}, {"member": "e⁻ + Ga(GeH3)Cl2 → Ga(GeH3)Cl⁻ + Cl (X = GeH3, germyl)", "ωB97M-V": 1.89, "PBE0-D3(BJ)": 1.94, "r²SCAN-D4": 1.99, "B2GP-PLYP-D3(BJ)": 1.97, "CCSD(T)": 1.92}, {"member": "e⁻ + GaFCl2 → GaFCl⁻ + Cl (X = F)", "ωB97M-V": 1.06, "PBE0-D3(BJ)": 1.15, "r²SCAN-D4": 1.2, "B2GP-PLYP-D3(BJ)": 1.14, "CCSD(T)": 1.15}, {"member": "e⁻ + GaCl2Br → GaClBr⁻ + Cl (X = Br)", "ωB97M-V": 0.93, "PBE0-D3(BJ)": 1.01, "r²SCAN-D4": 1.06, "B2GP-PLYP-D3(BJ)": 1.0, "CCSD(T)": 0.99}, {"member": "e⁻ + GaCl2I → GaClI⁻ + Cl (X = I)", "ωB97M-V": 0.85, "PBE0-D3(BJ)": 0.94, "r²SCAN-D4": 0.99, "B2GP-PLYP-D3(BJ)": 0.94, "CCSD(T)": 0.92}, {"member": "e⁻ + GaCl2(NH2) → GaCl(NH2)⁻ + Cl (X = NH2, amido)", "ωB97M-V": 2.01, "PBE0-D3(BJ)": 2.09, "r²SCAN-D4": 2.11, "B2GP-PLYP-D3(BJ)": 2.07, "CCSD(T)": 2.05}, {"member": "e⁻ + GaCl2(NHtBu) → GaCl(NHtBu)⁻ + Cl (X = NHtBu, tert-butylamido)", "ωB97M-V": 1.98, "PBE0-D3(BJ)": 2.06, "r²SCAN-D4": 2.05, "B2GP-PLYP-D3(BJ)": 2.05}, {"member": "e⁻ + GaCl2(NMe2) → GaCl(NMe2)⁻ + Cl (X = NMe2, dimethylamido)", "ωB97M-V": 1.96, "PBE0-D3(BJ)": 2.02, "r²SCAN-D4": 2.03, "B2GP-PLYP-D3(BJ)": 2.04, "CCSD(T)": 2.02}, {"member": "e⁻ + GaCl2(NEtMe) → GaCl(NEtMe)⁻ + Cl (X = NEtMe, ethylmethylamido)", "ωB97M-V": 1.95, "PBE0-D3(BJ)": 2.02, "r²SCAN-D4": 2.03, "B2GP-PLYP-D3(BJ)": 2.04, "CCSD(T)": 2.01}, {"member": "e⁻ + GaCl2(NEt2) → GaCl(NEt2)⁻ + Cl (X = NEt2, diethylamido)", "ωB97M-V": 1.95, "PBE0-D3(BJ)": 2.03, "r²SCAN-D4": 2.03, "B2GP-PLYP-D3(BJ)": 2.04}, {"member": "e⁻ + GaCl2(NiPr2) → GaCl(NiPr2)⁻ + Cl (X = NiPr2, diisopropylamido)", "ωB97M-V": 2.05, "PBE0-D3(BJ)": 2.12, "r²SCAN-D4": 2.12, "B2GP-PLYP-D3(BJ)": 2.13}, {"member": "e⁻ + GaCl2(NC4H8) → GaCl(NC4H8)⁻ + Cl (X = NC4H8, pyrrolidino)", "ωB97M-V": 1.93, "PBE0-D3(BJ)": 2.01, "r²SCAN-D4": 2.01, "B2GP-PLYP-D3(BJ)": 2.01, "CCSD(T)": 1.98}, {"member": "e⁻ + GaCl2(NSi2H6) → GaCl(NSi2H6)⁻ + Cl (X = NSi2H6, disilylamido)", "ωB97M-V": 1.29, "PBE0-D3(BJ)": 1.37, "r²SCAN-D4": 1.38, "B2GP-PLYP-D3(BJ)": 1.41, "CCSD(T)": 1.36}, {"member": "e⁻ + GaCl2(hmds) → GaCl(hmds)⁻ + Cl (X = hmds, bis(trimethylsilyl)amido)", "ωB97M-V": 1.64, "PBE0-D3(BJ)": 1.76, "r²SCAN-D4": 1.78, "B2GP-PLYP-D3(BJ)": 1.73}, {"member": "e⁻ + GaCl2(OH) → GaCl(OH)⁻ + Cl (X = OH, hydroxo)", "ωB97M-V": 1.46, "PBE0-D3(BJ)": 1.55, "r²SCAN-D4": 1.59, "B2GP-PLYP-D3(BJ)": 1.54, "CCSD(T)": 1.53}, {"member": "e⁻ + GaCl2(OMe) → GaCl(OMe)⁻ + Cl (X = OMe, methoxo)", "ωB97M-V": 1.46, "PBE0-D3(BJ)": 1.54, "r²SCAN-D4": 1.58, "B2GP-PLYP-D3(BJ)": 1.55, "CCSD(T)": 1.54}, {"member": "e⁻ + GaCl2(OiPr) → GaCl(OiPr)⁻ + Cl (X = OiPr, isopropoxo)", "ωB97M-V": 1.44, "PBE0-D3(BJ)": 1.53, "r²SCAN-D4": 1.57, "B2GP-PLYP-D3(BJ)": 1.53, "CCSD(T)": 1.51}, {"member": "e⁻ + GaCl2(OCH2CF3) → GaCl(OCH2CF3)⁻ + Cl (X = OCH2CF3, 2,2,2-trifluoroethoxo)", "ωB97M-V": 1.03, "PBE0-D3(BJ)": 1.09, "r²SCAN-D4": 1.16, "B2GP-PLYP-D3(BJ)": 1.1}, {"member": "e⁻ + GaCl2(OPh) → GaCl(OPh)⁻ + Cl (X = OPh, phenoxo)", "ωB97M-V": 1.04, "PBE0-D3(BJ)": 1.09, "r²SCAN-D4": 1.11, "B2GP-PLYP-D3(BJ)": 1.11}, {"member": "e⁻ + GaCl2(OSiH3) → GaCl(OSiH3)⁻ + Cl (X = OSiH3, siloxo)", "ωB97M-V": 1.12, "PBE0-D3(BJ)": 1.21, "r²SCAN-D4": 1.24, "B2GP-PLYP-D3(BJ)": 1.23, "CCSD(T)": 1.2}, {"member": "e⁻ + GaCl2(OSiMe3) → GaCl(OSiMe3)⁻ + Cl (X = OSiMe3, trimethylsiloxo)", "ωB97M-V": 1.27, "PBE0-D3(BJ)": 1.39, "r²SCAN-D4": 1.41, "B2GP-PLYP-D3(BJ)": 1.37}, {"member": "e⁻ + GaCl2(SMe) → GaCl(SMe)⁻ + Cl (X = SMe, methanethiolato)", "ωB97M-V": 1.6, "PBE0-D3(BJ)": 1.68, "r²SCAN-D4": 1.73, "B2GP-PLYP-D3(BJ)": 1.67, "CCSD(T)": 1.63}, {"member": "e⁻ + GaCl2(StBu) → GaCl(StBu)⁻ + Cl (X = StBu, tert-butanethiolato)", "ωB97M-V": 1.6, "PBE0-D3(BJ)": 1.68, "r²SCAN-D4": 1.72, "B2GP-PLYP-D3(BJ)": 1.66}, {"member": "e⁻ + GaCl2(hfac) → GaCl(hfac)⁻ + Cl (X = hfac, hexafluoroacetylacetonato)", "ωB97M-V": 1.15, "PBE0-D3(BJ)": 1.27, "r²SCAN-D4": 1.33, "B2GP-PLYP-D3(BJ)": 1.26}, {"member": "e⁻ + GaCl2(Me-amd) → GaCl(Me-amd)⁻ + Cl (X = Me-amd, N,N'-dimethylacetamidinato)", "ωB97M-V": 2.62, "PBE0-D3(BJ)": 2.75, "r²SCAN-D4": 2.73, "B2GP-PLYP-D3(BJ)": 2.76}, {"member": "e⁻ + GaCl2(iPr-amd) → GaCl(iPr-amd)⁻ + Cl (X = iPr-amd, N,N'-diisopropylacetamidinato)", "ωB97M-V": 2.67, "PBE0-D3(BJ)": 2.82, "r²SCAN-D4": 2.79, "B2GP-PLYP-D3(BJ)": 2.82}, {"member": "e⁻ + GaCl2(dmae) → GaCl(dmae)⁻ + Cl (X = dmae, 2-dimethylaminoethoxo)", "ωB97M-V": 2.53, "PBE0-D3(BJ)": 2.61, "r²SCAN-D4": 2.64, "B2GP-PLYP-D3(BJ)": 2.67}, {"member": "e⁻ + GaCl2(dmp) → GaCl(dmp)⁻ + Cl (X = dmp, 3-dimethylaminopropyl)", "ωB97M-V": 3.34, "PBE0-D3(BJ)": 3.4, "r²SCAN-D4": 3.43, "B2GP-PLYP-D3(BJ)": 3.45}], "agreement": {"margin": 0.05, "all methods": {"on_each_member's_sign": {"agree": 36, "disagree": 0}, "on_each_pair's_order": {"agree": 576, "disagree": 0, "too_close_to_tell": 54}}, "PBE0-D3(BJ) against ωB97M-V": {"on_each_member's_sign": {"agree": 36, "disagree": 0}, "on_each_pair's_order": {"agree": 590, "disagree": 0, "too_close_to_tell": 40}, "mean_difference": 0.0842, "mean_absolute_difference_as_percent_of_the_mean_size": 4.6, "mean_absolute_difference_in_changes_between_members_as_percent_of_their_mean_size": 3.7}, "r²SCAN-D4 against ωB97M-V": {"on_each_member's_sign": {"agree": 36, "disagree": 0}, "on_each_pair's_order": {"agree": 581, "disagree": 0, "too_close_to_tell": 49}, "mean_difference": 0.114, "mean_absolute_difference_as_percent_of_the_mean_size": 6.3, "mean_absolute_difference_in_changes_between_members_as_percent_of_their_mean_size": 5.2}, "B2GP-PLYP-D3(BJ) against ωB97M-V": {"on_each_member's_sign": {"agree": 36, "disagree": 0}, "on_each_pair's_order": {"agree": 588, "disagree": 0, "too_close_to_tell": 42}, "mean_difference": 0.0844, "mean_absolute_difference_as_percent_of_the_mean_size": 4.6, "mean_absolute_difference_in_changes_between_members_as_percent_of_their_mean_size": 3.9}, "CCSD(T) against ωB97M-V": {"on_each_member's_sign": {"agree": 20, "disagree": 0}, "on_each_pair's_order": {"agree": 177, "disagree": 0, "too_close_to_tell": 13}, "mean_difference": 0.0485, "mean_absolute_difference_as_percent_of_the_mean_size": 3.1, "mean_absolute_difference_in_changes_between_members_as_percent_of_their_mean_size": 5.6}}}]}